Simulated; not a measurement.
{"formula": "RbSbS2", "space_group": "P-1", "property": "point defect", "of": {"defect": "Sb on S's site", "site": ["S", "2i", 0.2915, 0.3754, 0.6239]}, "method": {"name": "r²SCAN+rVV10 supercell at one k-point, searched from several starting structures in PBEsol, corrected for its size, and set against HSE06's band edges", "program": "VASP 6.6.1, with our DFT code for the band edges and the permittivity, and pydefect 0.10.1 for the correction"}, "notes": ["Charges from +3 to −1 were calculated, in a supercell of 48 atoms whose images lie 10.2 Å apart. There, at one mean-value k-point, away from Γ, VASP relaxed 17 defect structures with PBEsol, and then, with r²SCAN+rVV10, the best at each charge that the defect held. A relaxation stops, often at its first step in the second functional, once it is predicted to gain under 4 meV more in the first or 8 meV in the second, and that gain is counted. One that runs out of steps may have up to 50 meV left. The size correction (after Kumagai and Oba) uses a static permittivity of 6 to 46 by axis. Of three sites it is on the one that is lowest at a charge of −1, by 0.17 and 0.17 eV in PBEsol. Its other charges were started only there, and on another site its levels may differ. Of the four sites that S has, only three were calculated.", "The remaining notes are on the crystal's structure and ground state.", "A measured crystal that otherwise matches it is reported with a distortion to a lower symmetry, which the calculated one lacks.", "The gap in r²SCAN+rVV10 is typically 20 to 30% too narrow, by our tests."], "caution": "Some of these results are doubtful; see the notes after them.", "values": {"host_band_gap_eV": 2.69, "stable_charges": [3, 1, 0, -1], "transition_levels": [{"charges": "+3/+1", "above_valence_band_eV": 0.89, "below_conduction_band_eV": 1.8}, {"charges": "+1/0", "above_valence_band_eV": 1.04, "below_conduction_band_eV": 1.65}, {"charges": "0/-1", "above_valence_band_eV": 1.36, "below_conduction_band_eV": 1.33}], "formation_energy_with_fermi_level_at_valence_band_top_eV": {"+3": -1.31, "+2": -0.22, "+1": 0.47, "0": 1.51, "-1": 2.87}, "formation_energy_with_fermi_level_in_mid_gap_eV": 1.51, "growth_for_these_energies": {"favours_the_defect": "most", "chemical_potentials_from_elements_at_0_K_eV": {"Sb": 0.0, "S": -0.77}, "in_equilibrium_with": ["elemental Sb", "solid Rb₃SbS₃ from the Materials Project"]}, "opposite_growth": {"chemical_potentials_from_elements_at_0_K_eV": {"Sb": -0.86, "S": -0.03}, "in_equilibrium_with": ["solid Rb₃SbS₄ from the Materials Project", "solid RbSb₂S₄ (structure by analogy)"], "adds_to_formation_energy_eV": 1.61}, "unpaired_electrons": {"+3": 0, "+1": 0, "0": 1, "-1": 0}, "capture_of_a_carrier": {"charge_before": -1, "captures": "hole", "zero_phonon_line_eV": 1.36, "relaxation_energy_eV": 0.47, "mean_phonon_energy_meV": 21, "huang_rhys_factor": 22.6, "classical_barrier_to_nonradiative_capture_eV": 0.43, "emission_peak_if_radiative_eV": 0.89, "emission_width_at_300_K_eV": 0.38}}, "structure": {"cell": {"a": 6.45, "b": 6.467, "c": 12.095, "alpha": 101.11, "beta": 99.47, "gamma": 103.97}, "sites": [["Rb", "2i", 0.1702, 0.4361, 0.3466], ["Rb", "2i", 0.2118, 0.8907, 0.0778], ["Sb", "2i", 0.2843, 0.9877, 0.5868], ["Sb", "2i", 0.3051, 0.4161, 0.8463], ["S", "2i", 0.2611, 0.0235, 0.8179], ["S", "2i", 0.2915, 0.3754, 0.6239], ["S", "2i", 0.3056, 0.4226, 0.0922], ["S", "2i", 0.3285, 0.983, 0.3665]], "relaxed_in": "r²SCAN+rVV10", "starting_structure": "a calculated one from the Materials Project"}, "ground_state": {"method": "r²SCAN+rVV10", "program": "our DFT code", "energy_above_hull_meV_per_atom": 0, "magnetic_order": "none"}, "notes_on_the_results": {"notes": ["Aligned by the mean electrostatic potential, HSE06's valence-band top lies 0.31 eV below r²SCAN+rVV10's, and its conduction-band bottom 0.26 eV above r²SCAN+rVV10's, whose gap is 2.13 eV with the supercell's settings. These values leave out spin–orbit coupling, which hardly changes the ground state's gap. Unless it is said below, a deep level stays put while those edges move, so its depth changes by that edge's shift.", "The level (+3/+1) takes more than one electron at once (negative U), and there the charge +2 lies 0.20 eV higher.", "At a charge of −1, it has 3 Sb at 2.76 to 3.56 Å and 3 Rb at 3.44 to 3.62 Å, where S had 2 Sb at 2.45 to 2.64 Å and 3 Rb at 3.32 to 3.52 Å, and lies 0.4 Å off the site. At a charge of 0, with one unpaired electron and 59% of the atoms' spin on one Sb, it has 2 Sb at 2.81 to 2.87 Å and 3 Rb at 3.51 to 3.68 Å, where S had 2 Sb at 2.45 to 2.64 Å and 3 Rb at 3.32 to 3.52 Å, and lies 0.3 Å off the site. At a charge of +1, it has 1 S at 2.53 Å, 1 Sb at 2.74 Å and 1 Rb at 3.42 Å, where S had 2 Sb at 2.45 to 2.64 Å and 2 Rb at 3.32 to 3.44 Å (of which 1 Rb is now 3.75 Å away and 1 Sb is now 3.41 Å away), and lies 0.9 Å off the site, and one Sb atom has moved 0.8 Å away from the defect's site. At a charge of +3, it has 2 S at 2.47 to 2.49 Å and 1 Sb at 2.85 Å, where S had 2 Sb at 2.45 to 2.64 Å and 2 Rb at 3.32 to 3.44 Å (of which 2 Rb are now 4.24 to 4.94 Å away and 1 Sb is now 3.39 Å away), and lies 1.7 Å off the site, and 2 Sb atoms have moved 0.7 to 0.9 Å away from the defect's site.", "At a charge of −1 the defect can capture a hole from the valence-band top, which frees 1.36 eV. The atoms then move, by 5.1 amu^½ Å in mass-weighted distance, and give 0.47 eV to phonons, so the emission peaks at 0.89 eV. Of that relaxation, 0.20 eV is the correction for the cell's size, mostly for the ions' polarisation beyond it. The motion and its forces are only those within the cell. By the forces that set off that motion, the phonons' mean energy is 21 meV, and so the Huang–Rhys factor is 23. That makes the band 0.23 eV wide at half its height in the cold, and 0.38 eV at 300 K. The two states' parabolas cross 0.43 eV up, which is the classical barrier to capture without light. Any error in HSE06's gap passes into these energies. Stiff modes rule the phonons' mean energy, so the Huang–Rhys factor is a lower bound. The hole is taken from its band's edge, though by this method it first traps itself in this crystal, by 0.34 eV, which would lower the zero-phonon line by as much. In our tests in GaN, this method's emission peaks were 0.15 to 0.9 eV too low.", "With the Fermi level less than 0.44 eV above the valence-band top its energy is below zero, so it would form until it had pushed the Fermi level back.", "Only the nearest neighbours are listed, so longer bonds may be left out. HSE06 often makes so wide a gap too narrow, by a few tenths of an eV or, in the widest, by over 2 eV, so levels may lie further from one edge or both than is given, and one just inside the true gap may be missed. The edges' error also passes into the formation energies of charged states, and of those with a shallow or localised carrier.", "The remaining notes are on the crystal's structure and ground state.", "Only estimates put some other structures of this formula higher, so one may still be lower. They rest partly on a stored DFT result in our DFT code's r²SCAN, shifted by a fit to the scale of our DFT code's r²SCAN+rVV10, and partly on a structure that a learned potential relaxed, and DFT didn't."], "on_the_method": {"known_error": "This sort of defect wasn't checked systematically, but donors' levels deeper than 0.1 eV were 0.4 eV from measured ones on average, and anion vacancies' 0.6 eV; formation energies were 0.5 eV off for Schottky and Frenkel pairs, nearly all in halides, and a like calculation of neutral oxygen vacancies was 0.8 eV off."}}, "run_times": {"this_property": ["Our DFT code, r²SCAN single point (16 atoms, 24 k-points): 12 s on 4 vCPUs (AMD EPYC).", "Our DFT code, r²SCAN single point (16 atoms, 100 k-points): 13 s on 16 vCPUs (AMD EPYC).", "Our DFT code, r²SCAN single point with band energies, 3 runs (16 atoms, 24 k-points): from 10 s (bands at 15 k-points) to 16 s (bands at 109 k-points) on 16 vCPUs (AMD EPYC), summing to 38 s.", "Our DFT code, HSE06 single point with band energies (16 atoms, 24 k-points, bands at 4 k-points): 2.9 min on 32 vCPUs (Intel Xeon).", "Our DFT code, r²SCAN single point with band energies (16 atoms, 50 k-points, bands at 4 k-points): 7 s on 16 vCPUs (AMD EPYC).", "Our DFT code, r²SCAN DFPT Γ-point phonons, permittivity and Born charges with their ground state (16 atoms, 40 k-points, further k-points of its own for the field's response): 43 s on 16 vCPUs (AMD EPYC).", "Our DFT code, r²SCAN DFPT Γ-point phonons with their ground state (16 atoms, 160 k-points): 4.2 min on 16 vCPUs (Intel Xeon).", "pydefect, finite-size charge corrections, 19 runs: 2 s each on 4 vCPUs (Intel Xeon), summing to 38 s.", "Its runs, timed or not, include those on the perfect crystal, and any on an element, but not those behind its hull of competing phases."]}}